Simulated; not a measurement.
{"formula": "CuAu4Si", "space_group": "P4/mmm", "property": "relaxed structure and formation energy", "method": {"name": "r²SCAN", "program": "dft", "known_error": "On alloys and other crystals with few anions or none in our tests, it missed measured formation enthalpies by 0.05 eV per atom and volumes by 1.5% on average. Its competing phases and elements may have used any of our builds. Put on one zero, their energies agreed within 0.13 meV per atom in nine of ten, but about one magnetic run in fifty ended in another state."}, "notes": ["A learned potential took the relaxation's first steps, and DFT finished it. No distortion of lower symmetry was looked for, except any that an order of spins or orbitals brings, so the crystal may be unstable against one.", "The values with spin–orbit coupling rest on a further run, with no atom moved. All the others leave it out.", "The hull is built from a list of measured and predicted phases of these elements, in the same method. Most of those were relaxed by a learned potential and then loosely by DFT, which in a few left the potential's cell as it was.", "In our tests the cohesive energies of 22 transition metals missed by 0.4 eV per atom on average, and a compound carries its elements' errors in proportion.", "The states at the Fermi level are averaged over about 0.1 eV.", "The formation energy is relative to fcc Cu, fcc Au and diamond Si.", "Our list of phases has no other structure of this formula, so none was compared."], "values": {"formation_energy_eV_per_atom": 0.066, "energy_above_hull_meV_per_atom": 98, "cohesive_energy_eV_per_atom": 3.64, "band_gap_eV": 0.0, "states_at_fermi_level_per_eV_per_atom": 0.38, "unenhanced_sommerfeld_coefficient_mJ_per_K2_per_mol_of_atoms": 0.91, "density_g_per_cm3": 13.79, "volume_Å3_per_atom": 17.66, "magnetic_order": "none", "formation_energy_with_spin_orbit_eV_per_atom": 0.057, "band_gap_with_spin_orbit_eV": 0.0, "states_at_fermi_level_with_spin_orbit_per_eV_per_atom": 0.4, "dimensions_of_bonding": 3, "is_polar": false, "nearest_neighbours_Å": {"Au–Si": 2.57, "Cu–Au": 2.59}, "neighbours": {"Cu": "8 Au at 2.59 Å [cube]", "Au": "2 Si at 2.57 Å, 2 Cu at 2.59 Å and 6 Au (1 at 2.92, 4 at 2.99 and 1 at 3.01 Å)", "Si": "8 Au at 2.57 Å [cube]"}, "lowest_mixture_of_other_formulas": [{"formula": "Au4Si", "space_group": "I-42m", "share_of_atoms": 0.694, "formation_energy_eV_per_atom": -0.019, "structure_is_from": "OQMD"}, {"formula": "CuAu2", "space_group": "I4/mmm", "share_of_atoms": 0.167, "formation_energy_eV_per_atom": -0.046, "structure_is_from": "Alexandria"}, {"formula": "Cu4Si", "space_group": "P2_13", "share_of_atoms": 0.139, "formation_energy_eV_per_atom": -0.081, "structure_is_from": "our own calculations"}], "energy_above_that_mixture_meV_per_atom": 98}, "structure": {"cell": {"a": 4.227, "c": 5.928}, "sites": [["Cu", "1a", 0, 0, 0], ["Au", "4i", 0, 0.5, 0.2537], ["Si", "1d", 0.5, 0.5, 0.5]], "relaxed_in": "r²SCAN", "before_relaxation": {"source": "a calculated one from the Alexandria database", "space_group": "P4/mmm", "cell": {"a": 4.286, "c": 5.985}, "sites": [["Cu", "1a", 0, 0, 0], ["Au", "4i", 0, 0.5, 0.2536], ["Si", "1d", 0.5, 0.5, 0.5]]}}, "notes_on_the_results": {"notes": ["No lower state came from starting with parallel spins."]}, "run_times": {"relaxation_and_ground_state": ["The learned potential PET-MAD, first guess at the structure, which DFT may not use (6 atoms): 22 s on 4 vCPUs (AMD EPYC).", "r²SCAN single point, 5 runs (6 atoms): from 7 s (294 k-points, light settings) to 14 s (810 k-points) on 4 vCPUs (Intel Xeon), summing to 53 s.", "r²SCAN relaxation (6 atoms, 360 k-points, 8 steps): 16 s on 4 vCPUs (Intel Xeon).", "r²SCAN single point with band energies (6 atoms, 400 k-points, bands at 207 k-points): 18 s on 4 vCPUs (Intel Xeon).", "r²SCAN single point with density of states (6 atoms, 245 k-points, 1,960-point k-mesh for the density of states): 13 s on 4 vCPUs (Intel Xeon).", "r²SCAN+SOC single point with density of states (6 atoms, 245 k-points, 1,960-point k-mesh for the density of states): 26 s on 16 vCPUs (Intel Xeon).", "Together these used 15 vCPU-minutes."]}}